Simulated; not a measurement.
{"series": "Se replaced by O (1/16 for each (1×1) cell), on bare (0001) faces of the class: layered", "what_changes": "the material, and with it the slab's cell and thickness", "about": "These values are gathered from the members' own records, and the series may have further members that aren't given here. A pair of members is compared in the methods that have both. The methods disagree on it if two put it in opposite orders, each by more than any stated margin, and it's otherwise too close to tell if one is within that margin. Signs are counted likewise. A percentage is null where the mean size is within the margin. Agreement between methods doesn't show that they're right.", "quantities": [{"quantity": "the mean energy of Se(surface) + H₂O(g) → O(surface) + H₂Se(g), in eV", "methods_and_checks": ["r²SCAN+rVV10, on the lowest structures that a search on learned potentials and DFT's relaxations found. A mean or a change counts from the starting surface. RPBE, rev-vdW-DF2 and HSE06 are single points on the r²SCAN+rVV10 structures and lattice, and of those only rev-vdW-DF2 has dispersion. The cell keeps the untreated lattice, so a modified layer can be strained. Energies have no zero-point, thermal or spin–orbit terms, and none is a barrier. These values haven't been checked against measurements."], "members": [{"member": "a monolayer of MoSe₂, at 0.7 per nm²", "note": "The added atoms lie on the surface, and break none of its back bonds.", "r²SCAN+rVV10": 1.52, "RPBE": 1.23, "rev-vdW-DF2": 1.45, "HSE06": 1.84}, {"member": "a monolayer of WSe₂, at 0.7 per nm²", "note": "The added atoms lie on the surface, and break none of its back bonds.", "r²SCAN+rVV10": 1.3, "RPBE": 1.0, "rev-vdW-DF2": 1.22, "HSE06": 1.57}], "agreement": {"margin": 0.03, "all methods": {"on_each_member's_sign": {"agree": 2, "disagree": 0}, "on_each_pair's_order": {"agree": 1, "disagree": 0}}, "RPBE against r²SCAN+rVV10": {"on_each_member's_sign": {"agree": 2, "disagree": 0}, "on_each_pair's_order": {"agree": 1, "disagree": 0}, "mean_difference": -0.295, "mean_absolute_difference_as_percent_of_the_mean_size": 20.9, "mean_absolute_difference_in_changes_between_members_as_percent_of_their_mean_size": 4.5}, "rev-vdW-DF2 against r²SCAN+rVV10": {"on_each_member's_sign": {"agree": 2, "disagree": 0}, "on_each_pair's_order": {"agree": 1, "disagree": 0}, "mean_difference": -0.075, "mean_absolute_difference_as_percent_of_the_mean_size": 5.3, "mean_absolute_difference_in_changes_between_members_as_percent_of_their_mean_size": 4.5}, "HSE06 against r²SCAN+rVV10": {"on_each_member's_sign": {"agree": 2, "disagree": 0}, "on_each_pair's_order": {"agree": 1, "disagree": 0}, "mean_difference": 0.295, "mean_absolute_difference_as_percent_of_the_mean_size": 20.9, "mean_absolute_difference_in_changes_between_members_as_percent_of_their_mean_size": 22.7}}}, {"quantity": "the rise of the vacuum level over the slab's inside, in eV", "methods_and_checks": ["r²SCAN+rVV10, on the lowest structures that a search on learned potentials and DFT's relaxations found. A mean or a change counts from the starting surface. RPBE, rev-vdW-DF2 and HSE06 are single points on the r²SCAN+rVV10 structures and lattice, and of those only rev-vdW-DF2 has dispersion. The cell keeps the untreated lattice, so a modified layer can be strained. Energies have no zero-point, thermal or spin–orbit terms, and none is a barrier. These values haven't been checked against measurements."], "members": [{"member": "a monolayer of MoSe₂, at 0.7 per nm²", "r²SCAN+rVV10": 0.08, "RPBE": 0.08, "rev-vdW-DF2": 0.08, "HSE06": 0.09}, {"member": "a monolayer of WSe₂, at 0.7 per nm²", "r²SCAN+rVV10": 0.08, "RPBE": 0.07, "rev-vdW-DF2": 0.07, "HSE06": 0.08}], "agreement": {"margin": 0.03, "all methods": {"on_each_member's_sign": {"agree": 2, "disagree": 0}, "on_each_pair's_order": {"agree": 0, "disagree": 0, "too_close_to_tell": 1}}, "RPBE against r²SCAN+rVV10": {"on_each_member's_sign": {"agree": 2, "disagree": 0}, "on_each_pair's_order": {"agree": 0, "disagree": 0, "too_close_to_tell": 1}, "mean_difference": -0.005, "mean_absolute_difference_as_percent_of_the_mean_size": 6.2, "mean_absolute_difference_in_changes_between_members_as_percent_of_their_mean_size": null}, "rev-vdW-DF2 against r²SCAN+rVV10": {"on_each_member's_sign": {"agree": 2, "disagree": 0}, "on_each_pair's_order": {"agree": 0, "disagree": 0, "too_close_to_tell": 1}, "mean_difference": -0.005, "mean_absolute_difference_as_percent_of_the_mean_size": 6.2, "mean_absolute_difference_in_changes_between_members_as_percent_of_their_mean_size": null}, "HSE06 against r²SCAN+rVV10": {"on_each_member's_sign": {"agree": 2, "disagree": 0}, "on_each_pair's_order": {"agree": 0, "disagree": 0, "too_close_to_tell": 1}, "mean_difference": 0.005, "mean_absolute_difference_as_percent_of_the_mean_size": 6.2, "mean_absolute_difference_in_changes_between_members_as_percent_of_their_mean_size": null}}}]}